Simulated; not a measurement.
{"formula": "Rb2CaEuSb2", "space_group": "P-4m2", "property": "magnetic ground state among collinear orders", "method": {"name": "r²SCAN+rVV10", "program": "dft", "known_error": "On compounds whose moments are Eu's in our tests, it told rightly whether a magnet has a net moment or is an antiferromagnet in 40 of 65, gave a net moment to 25 of the 51 antiferromagnets, and gave moments to all 6 that have no magnetic order. Its competing phases and elements may have used any of our builds. Put on one zero, their energies agreed within 0.13 meV per atom in nine of ten, but about one magnetic run in fifty ended in another state."}, "notes": ["The moments are spins alone, and a site's is that within a sphere whose radius is about 0.4 of its atom's shortest bond.", "The values with spin–orbit coupling rest on a further run, with no atom moved and the spins started along c. All the others leave it out.", "r²SCAN can make the volume of a compound of divalent Eu 5% too small.", "r²SCAN puts europium's filled 4f states too high, so the real gap may be much wider than r²SCAN's.", "The ground state's two gaps alone don't show whether spin–orbit coupling has inverted the bands.", "With spin–orbit coupling a gap in r²SCAN+rVV10 is usually too narrow, unless the bands are inverted, so it needn't be nearer the real one than the gap without."], "caution": "Some of these results are doubtful; see the notes after them.", "values": {"magnetic_order": "antiferromagnetic", "kind_of_order_is_decided_in_this_method": true, "net_moment_μB_per_formula_unit": 0.0, "site_moments_μB": {"Eu": [6.92, -6.92]}, "with_spin_orbit": {"sizes_of_spin_moments_μB": {"Eu": 6.89}}, "without_it_on_the_same_k_points": {"sizes_of_spin_moments_μB": {"Eu": 6.92}}, "list_of_orders": [{"order": "the ground state's order (spins opposed in all of the Eu–Eu pairs at 5.42 Å and all at 8.50 Å)", "energy_meV_per_magnetic_atom": -3.6}, {"order": "spins opposed in all of the Eu–Eu pairs at 5.42 Å and none at 8.50 Å", "energy_meV_per_magnetic_atom": -3.5}, {"order": "spins opposed in half of the Eu–Eu pairs at 5.42 Å and none at 8.50 Å", "energy_meV_per_magnetic_atom": -1.2}, {"order": "spins opposed in half of the Eu–Eu pairs at 5.42 Å and all at 8.50 Å", "energy_meV_per_magnetic_atom": -1.0}, {"order": "parallel spins", "energy_meV_per_magnetic_atom": 0}]}, "structure": {"cell": {"a": 5.425, "c": 8.496}, "sites": [["Rb", "2g", 0, 0.5, 0.3666], ["Ca", "1a", 0, 0, 0], ["Eu", "1b", 0.5, 0.5, 0], ["Sb", "2g", 0, 0.5, 0.7996]], "relaxed_in": "r²SCAN+rVV10", "starting_structure": "a calculated one from the Open Quantum Materials Database"}, "ground_state": {"method": "r²SCAN+rVV10", "program": "dft", "energy_above_hull_meV_per_atom": 13}, "notes_on_the_results": {"notes": ["By their coarse meshes of k-points, the list's energies can be several meV off.", "Spins are opposed in all of the Eu–Eu pairs at 5.42 Å and in none at 7.67 Å. The spins form alternating (111) layers, 3.5 Å apart.", "This is the lowest state found from six collinear starts. The list's distances and energies, per Eu, are from rougher runs with fewer k-points, on the structure relaxed from parallel spins. With the full k-points, and relaxed only where that promised a gain, this state lies 3.5 meV per Eu below parallel spins. Relaxing this order promised next to no gain, so its structure is the one to which the parallel start relaxed. The list leaves out further states, from +0.3 up."]}}